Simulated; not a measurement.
{"formula": "SnO2", "space_group": "P4_2/mnm", "property": "a dopant's or impurity's charge states, levels and formation energy", "of": {"defect": "interstitial B"}, "series": ["Guests between the atoms in SnO2 (P4_2/mnm)", "B between the atoms in different crystals"], "results": {"r²SCAN": {"method": {"name": "r²SCAN supercell at one k-point, searched from several starting structures in PBEsol, corrected for its size, and set against HSE06's band edges, with the energies of the states that are stable or nearly so from a larger supercell of 144 atoms", "program": "VASP 6.6.1 for the supercells and the alignment of the band edges, and our DFT code for the host's permittivities, gap in HSE06 and competing phases, with our own scripts for the search, the relaxations and the size correction", "known_error": "As it's run here, against 10 measured levels of interstitials (all in Si or Ge), this method was 0.08 eV off on average, or 7% of the gap (18% at worst), where guessing mid-gap is 27% off. Any that it didn't find in the gap (2) count as at its edge. That passed our mark. The tests of the method as it's run here weren't blind: the calculation, and our rules for which values count, were refined after results on those cases had been seen, though nothing was fitted to them. Formation energies were checked only for 8 interstitial 3d metals in Si, and were 0.43 eV (16%) from measured ones on average, and mostly too low.", "formation_energies": "They are VASP's, all lowered by 0.15 eV, which is our DFT code's difference from it on single points at a charge of +3, each with its own elements. That is because VASP's PAW files here are lighter."}, "values": {"host_band_gap_in_HSE06_eV": 2.85, "stable_charges": [3, 2, 1, 0], "transition_levels": [{"charges": "+3/+2", "rests_on": "a hydrogen-like model with r²SCAN's band mass", "above_valence_band_eV": 2.63, "below_conduction_band_eV": 0.22, "kind": "shallow donor"}, {"charges": "+2/+1", "rests_on": "a hydrogen-like model with r²SCAN's band mass", "above_valence_band_eV": 2.75, "below_conduction_band_eV": 0.1, "kind": "shallow donor"}, {"charges": "+1/0", "rests_on": "a hydrogen-like model with r²SCAN's band mass", "above_valence_band_eV": 2.83, "below_conduction_band_eV": 0.02, "kind": "shallow donor"}], "formation_energy_with_fermi_level_at_valence_band_top_eV": {"+3": -6.0, "+2": -3.37, "+1": -0.61, "0": 2.21}, "formation_energy_with_fermi_level_in_mid_gap_eV": -1.72, "growth_for_these_energies": {"favours_the_defect": "most", "chemical_potentials_from_elements_at_0_K_eV": {"B": -2.24}, "in_equilibrium_with": ["elemental Sn", "solid Sn₃B₄O₉ from OQMD"]}}, "bader_charges": {"method": "Bader's partition of r²SCAN's density in our DFT code, on VASP's structures and spins, in units of e. They are usually much smaller than formal charges.", "by_the_cell's_charge": {"+3": {"guest": 2.41, "nearest_neighbours": [{"element": "O", "count": 4, "mean_charge": -1.44, "in_the_perfect_crystal": -1.31}]}}}, "second_code": {"method": "Our DFT code repeated the stable states in r²SCAN as single points on VASP's structures and spins, with its own PAW files and its own energies of the elements. It then searched each for a lower electronic state, with the spin free and the atoms held. The structures, the band edges, any change in a larger supercell and any hydrogen-like estimate are taken from the first calculation, so those aren't checked.", "formation_energy_from_the_elements_in_mid_gap": {"VASP_eV": -3.82, "dft_eV": -3.96, "difference_as_percent": -3.9}, "search_by_charge": {"+3": "It found no state more than 0.05 eV lower."}}}, "HSE06": {"method": {"name": "HSE06 supercell at one k-point, with the atoms relaxed from where r²SCAN left them after a search in PBEsol, and corrected for its size, with r²SCAN's changes of energy in a larger supercell of 144 atoms", "program": "Our DFT code, after the semilocal runs in VASP 6.6.1, with our own scripts for the search, the relaxations and the size correction", "known_error": "As it's run here, against 9 measured levels of interstitials (all in Si or Ge), this method was 0.13 eV off on average, or 12% of the gap (28% at worst), where guessing mid-gap is 26% off. Any that it didn't find in the gap (2) count as at its edge. That missed our pass mark, since it lacked over a fifth of the levels. It gave no value for 1 more. The tests of the method as it's run here weren't blind: the calculation, and our rules for which values count, were refined after results on those cases had been seen, though nothing was fitted to them."}, "values": {"host_band_gap_eV": 2.86, "stable_charges": [3, 2, 1, 0], "transition_levels": [{"charges": "+3/+2", "rests_on": "a hydrogen-like model with r²SCAN's band mass", "above_valence_band_eV": 2.64, "below_conduction_band_eV": 0.22, "kind": "shallow donor"}, {"charges": "+2/+1", "rests_on": "a hydrogen-like model with r²SCAN's band mass", "above_valence_band_eV": 2.76, "below_conduction_band_eV": 0.1, "kind": "shallow donor"}, {"charges": "+1/0", "rests_on": "a hydrogen-like model with r²SCAN's band mass", "above_valence_band_eV": 2.84, "below_conduction_band_eV": 0.03, "kind": "shallow donor"}]}}, "DD-RSH-CAM": {"method": {"name": "DD-RSH-CAM supercell at one k-point, with the atoms relaxed from where r²SCAN left them after a search in PBEsol, and corrected for its size, with r²SCAN's changes of energy in a larger supercell of 144 atoms", "program": "Our DFT code, after the semilocal runs in VASP 6.6.1, with our own scripts for the search, the relaxations and the size correction", "known_error": "As it's run here, against 9 measured levels of interstitials (all in Si or Ge), this method was 0.23 eV off on average, or 20% of the gap (54% at worst), and mostly too high, where guessing mid-gap is 26% off. Any that it didn't find in the gap (2) count as at its edge. That missed our pass mark, since it lacked over a fifth of the levels. It gave no value for 1 more. The tests of the method as it's run here weren't blind: the calculation, and our rules for which values count, were refined after results on those cases had been seen, though nothing was fitted to them."}, "values": {"host_band_gap_eV": 4.14, "stable_charges": [3, 2, 1, 0], "transition_levels": [{"charges": "+3/+2", "rests_on": "a hydrogen-like model with r²SCAN's band mass", "above_valence_band_eV": 3.92, "below_conduction_band_eV": 0.22, "kind": "shallow donor"}, {"charges": "+2/+1", "rests_on": "a hydrogen-like model with r²SCAN's band mass", "above_valence_band_eV": 4.04, "below_conduction_band_eV": 0.1, "kind": "shallow donor"}, {"charges": "+1/0", "rests_on": "a hydrogen-like model with r²SCAN's band mass", "above_valence_band_eV": 4.12, "below_conduction_band_eV": 0.03, "kind": "shallow donor"}]}}}, "agreement": "The functionals r²SCAN, HSE06 and DD-RSH-CAM agree that this defect can turn positive (a donor level), and that it is stable at a charge of +3, +2, +1 and 0. A level counts here however deep it is, and needn't dope the crystal. Of the levels that can be compared, (+3/+2) differs most: r²SCAN, HSE06 and DD-RSH-CAM make it shallow by the same hydrogen-like model, and differ by 3% of the gap. These results aren't independent: the hybrids start from r²SCAN's structures and spins, or from each other's, and try no other charge, and r²SCAN takes HSE06's band edges.", "formation_energy_from_the_elements_in_mid_gap": {"about": "The guest comes from its element at 0 K, and any atom that it replaces returns to its own, so no compound limits their chemical potentials. The Fermi level is in the middle of HSE06's gap, and each method has its own lowest charge there. The elements have r²SCAN's structures and magnetic orders in each method, but for weak moments and moves worth under 0.05 eV, and any change that r²SCAN found in a larger supercell is added in each. Unless it's noted otherwise, the r²SCAN and rev-vdW-DF2 values are VASP's, shifted by our DFT code's difference from it on single points in r²SCAN. The HSE06 value comes from the same code and supercells as its levels, with no dispersion forces. The rev-vdW-DF2 value comes from single points in VASP on r²SCAN's structures and spins, at each charge within 0.5 eV of the lowest in r²SCAN. HSE06's and rev-vdW-DF2's formation energies haven't been checked against measurements.", "r²SCAN": {"program": "VASP, shifted towards our DFT code", "charge": 3, "energy_eV": -3.96}, "HSE06": {"program": "our DFT code", "charge": 3, "energy_eV": -4.12, "by_charge_with_fermi_level_at_valence_band_top_eV": {"+3": -8.41}}, "rev-vdW-DF2": {"program": "VASP, shifted towards our DFT code", "charge": 3, "energy_eV": -3.98}, "agreement": {"on_the_sign": "they agree", "spread_eV": 0.16, "spread_as_percent_of_the_mean_size": 4}}, "explaining_quantities": {"about": "These are for the first supercell, and the charges that came out stable, except those whose energy is only an estimate. Each functional relaxes from the last one's structure, and stops once it's predicted to gain under 8 meV more (16 in r²SCAN, after its first step), so distances may be a few hundredths of an Å off its own minimum, or still the last one's. One k-point can split bonds that should be equal, by as much as 6% for a soft centre in a narrow gap, and so a splitting of that size doesn't show a real distortion. A guest's move off its site may be false too. Orbitals are Kohn–Sham ones at the supercell's one k-point, which misses the band edges, and count from that functional's own valence-band top with no correction for the cell's charge, so they aren't transition levels. The nearest atoms needn't all be bonded.", "host_band_edges_on_r²SCAN's_structure_with_the_mean_potentials_aligned": {"r²SCAN": {"valence_band_top_eV": 0.0, "conduction_band_bottom_eV": 1.8}, "HSE06": {"valence_band_top_eV": -0.92, "conduction_band_bottom_eV": 1.93}}, "host_static_permittivity_in_r²SCAN_principal_values": [9.6, 12.0, 12.0], "r²SCAN": {"moments_and_shares": "within VASP's atomic spheres", "by_charge": {"+3": {"no_atom_moved_in_this_functional": true, "nearest_atoms_Å": {"O": [1.5, 1.5, 1.5, 1.5]}, "largest_move_of_a_host_atom_Å": 0.41, "the_cell's_moment_μB": 0, "highest_filled_orbital": {"eV": -0.29, "percent_on_the_guest": 0}, "lowest_empty_orbital": {"eV": 2.51, "percent_on_the_guest": 0}}}}, "HSE06": {"moments_and_shares": "Hirshfeld's and Voronoi's, in our DFT code", "by_charge": {"+3": {"nearest_atoms_Å": {"O": [1.5, 1.5, 1.5, 1.5]}, "largest_move_of_a_host_atom_Å": 0.41, "the_cell's_moment_μB": 0, "highest_filled_orbital": {"eV": -0.29, "percent_on_the_guest": 0}, "lowest_empty_orbital": {"eV": 3.65, "percent_on_the_guest": 0}}}}, "DD-RSH-CAM": {"moments_and_shares": "Hirshfeld's and Voronoi's, in our DFT code", "by_charge": {"+3": {"nearest_atoms_Å": {"O": [1.49, 1.49, 1.49, 1.49]}, "largest_move_of_a_host_atom_Å": 0.42, "the_cell's_moment_μB": 0, "highest_filled_orbital": {"eV": -0.29, "percent_on_the_guest": 0}, "lowest_empty_orbital": {"eV": 4.98, "percent_on_the_guest": 0}}}}}, "structure": {"host": {"relaxed_in": "r²SCAN", "relaxed_by": "our DFT code", "cell": {"a": 4.759, "c": 3.201}, "sites": [["Sn", "2a", 0, 0, 0], ["O", "4f", 0.3059, 0.3059, 0]], "starting_structure": "a measured one from the Crystallography Open Database"}, "defect_in_r²SCAN": {"supercell_vectors_Å": [[9.519, 0.0, 0.0], [0.0, 9.519, 0.0], [0.0, 0.0, 9.603]], "the_16_nearest_atoms_from_the_guest_by_charge_Å": {"+3": [["O", -0.71, 1.12, -0.71], ["O", 0.71, -1.12, -0.71], ["O", -1.12, -0.71, 0.71], ["O", 1.12, 0.71, 0.71], ["Sn", -2.56, 0.01, -0.88], ["Sn", 2.56, -0.01, -0.88], ["Sn", 0.01, 2.56, 0.88], ["Sn", -0.01, -2.56, 0.88], ["O", -0.92, 1.52, 2.39], ["O", 1.52, 0.92, -2.39], ["O", 0.92, -1.52, 2.39], ["O", -1.52, -0.93, -2.39], ["Sn", 0.07, 2.37, -2.42], ["Sn", -2.37, 0.07, 2.42], ["Sn", 2.37, -0.07, 2.42], ["Sn", -0.07, -2.37, -2.42]]}}}, "notes": {"on all the methods": ["Charges from +3 to −1 were calculated, in a supercell of 72 atoms whose images lie 9.5 Å apart. There, at one mean-value k-point, away from Γ, VASP relaxed 35 defect structures with PBEsol, and then, with r²SCAN, the best at each charge that the defect held. A relaxation stops, often at its first step in the second functional, once it is predicted to gain under 4 meV more in the first or 8 meV in the second (16 after its first step), and that gain is counted. One that runs out of steps may have up to 50 meV left. The size correction (after Kumagai and Oba) uses a static permittivity of 9.6 to 12.0 by axis. Of the structures in PBEsol, 12 began from random places, at a charge of +3. Where PBEsol left other forms near the best there, the lowest few were relaxed in r²SCAN too. Last, one in PBEsol began from the best structure of a nearby charge. That stage found no clearly lower state that is counted.", "Only its likeliest places and some random ones were calculated, so a lower one may have been missed.", "A guest that takes a host atom's site, and leaves that atom between the others, can count as this defect too, but the search often misses such forms. The values aren't compared with those of the two as separate defects, which may cost less.", "Only the nearest neighbours are listed, so longer bonds may be left out.", "Every value leaves out spin–orbit coupling, which in r²SCAN hardly changes the host's gap.", "The host was relaxed with its symmetry kept. On a coarser k-mesh that both codes took, VASP's gap with the supercell's PAW files differs from our DFT code's in HSE06 by −0.016 eV (−0.5%), and in DD-RSH-CAM by −0.038 eV (−0.9%).", "DD-RSH-CAM's share of exact exchange comes from the electronic permittivity in r²SCAN, and wasn't made self-consistent. Fitted to the screening in the random-phase approximation on r²SCAN's bands, its inverse range is 1.46 Å⁻¹.", "The search can still miss a lower structure. In 91 settled defects of a random sample, twelve further random starting structures at each charge that they held lowered the least energy at some Fermi level by over 0.1 eV in 11, in r²SCAN's first supercell. The median of those falls was 0.4 eV (17% of the gap), and the largest 1.9 eV. Counting unstable charges too, 27 of 424 states fell by over 0.1 eV. This record's values include no such further random structures.", "To scale any error here, 0.1 eV is 3.5% of this crystal's gap in HSE06. The tests and other runs of ours that the methods' notes cite mostly used earlier builds of the programs."], "on r²SCAN": ["Aligned by the mean electrostatic potential, HSE06's valence-band top lies 0.92 eV below r²SCAN's, and its conduction-band bottom 0.13 eV above r²SCAN's, whose gap is 1.80 eV with the supercell's settings. Unless it is said below, a deep level stays put while those edges move, so its depth changes by that edge's shift.", "With r²SCAN, VASP also relaxed the states that are stable or nearly so in a larger supercell, of 144 atoms whose images lie 13.5 Å apart, and corrected them likewise. That changed their energies by −0.11 eV at +3. The results include those changes, while the structures are the first cell's. Any other charge takes the change of the nearest one that was repeated. Counting from the valence-band top, the first cell alone gave (+3/+2) shallow, about 0.22 eV from the conduction-band bottom by a hydrogen-like model; (+2/+1) shallow, about 0.099 eV from the conduction-band bottom by a hydrogen-like model; (+1/0) shallow, about 0.025 eV from the conduction-band bottom by a hydrogen-like model. A still larger cell might move the formation energy by up to as much again, either way.", "The level (+3/+2) is shallow: no deeper state of its electron was found by a search that began in PBEsol, and a hydrogen-like model with a calculated band mass of 0.22 free-electron masses binds it by roughly 0.22 eV. The level (+2/+1) is shallow: no deeper state of its electron was found by a search that began in PBEsol, and a hydrogen-like model with a calculated band mass of 0.22 free-electron masses binds it by roughly 0.099 eV. The level (+1/0) is shallow: no deeper state of its electron was found by a search that began in PBEsol, and a hydrogen-like model with a calculated band mass of 0.22 free-electron masses binds it by roughly 0.025 eV.", "At a charge of +3, it has 4 O at 1.50 Å.", "From its element at 0 K, whatever else that would form, it costs 2.24 eV less.", "With the Fermi level at the valence-band top, the formation energy is 10.73 eV at a charge of −1. By these runs that charge is never stable, and in a larger cell the defect may not keep it.", "O₂ is taken as no richer than at 1000 K and 1 bar, and all else is at 0 K. With the Fermi level less than 2.00 eV above the valence-band top its energy is below zero, so it would form until it had pushed the Fermi level back.", "The size correction reaches 1.8 eV in the first supercell, so the energy at a charge of +3 is less sure. HSE06 often makes so wide a gap too narrow, by a few tenths of an eV or, in the widest, by over 2 eV, so levels may lie further from one edge or both than is given, and one just inside the true gap may be missed. The edges' error also passes into the formation energies of charged states, and of those with a shallow or localised carrier.", "The chemical potentials rest on energies at 0 K in r²SCAN, by our DFT code, of the elements, the host and any competing phases, each relaxed within its symmetry and searched for lower magnetic states in small cells. Those phases were picked from lists of known and predicted crystals by earlier calculations and learned potentials' estimates, so one may have been missed. Unmeasured cells that seem to be only the host with a little of the guest weren't counted.", "The potentials depend on a compound of which our lists have no measured structure. If it isn't really so stable, the defect would usually cost less."], "on HSE06": ["Our DFT code then relaxed the perfect cell and four of the defect's structures in HSE06, on the same lattice. The perfect cell's atoms hardly moved. The valence-band top and the gap of 2.86 eV are HSE06's by our DFT code for the crystal's own cell, whose atoms were relaxed likewise, but on a k-mesh and with its symmetry kept. That widened the gap by 0.01 eV.", "At each structure's end our DFT code searched for a lower electronic state, with the net spin free. The atoms were held in that search, so it can miss a state that is lower only once they have moved. For the states that count it found none more than 0.03 eV lower.", "With r²SCAN, VASP also relaxed the states that are stable or nearly so in a larger supercell, of 144 atoms whose images lie 13.5 Å apart, and corrected them likewise. That changed their energies by −0.11 eV at +3. HSE06 wasn't run in that cell, and its energies at those charges are given the same changes. Any other charge takes the change of the nearest one that was repeated.", "As the Fermi level rises through the gap, the defect's charge goes from +3 to +2, then +1, then 0. (+3/+2) is shallow: no deeper state of its electron was found, and a hydrogen-like model with a calculated band mass of 0.22 free-electron masses binds it by roughly 0.22 eV. (+2/+1) is shallow: no deeper state of its electron was found, and a hydrogen-like model with a calculated band mass of 0.22 free-electron masses binds it by roughly 0.099 eV. (+1/0) is shallow: no deeper state of its electron was found, and a hydrogen-like model with a calculated band mass of 0.22 free-electron masses binds it by roughly 0.025 eV. No negative state was found to be stable in the gap.", "Counting from the valence-band top, the study from r²SCAN's energies, in HSE06's gap of 2.85 eV on r²SCAN's structure, has (+3/+2) shallow, about 0.22 eV from the conduction-band bottom by a hydrogen-like model; (+2/+1) shallow, about 0.099 eV from the conduction-band bottom by a hydrogen-like model; (+1/0) shallow, about 0.025 eV from the conduction-band bottom by a hydrogen-like model.", "At a charge of +3, it has 4 O at 1.50 Å.", "In HSE06 some of the charge is in a band at a charge of +2, so that state is left out.", "The defect's own relaxation in HSE06 gained 0.02 eV at +3, 0.03 eV at +1 and 0.02 eV at −1.", "These further numbers aren't settled. A state at a charge of +2 isn't counted, since some of the charge is in a band. If it is counted, then by HSE06's own states, at +3, +2, +1 and −1, (+3/+2) lies 0.10 eV inside the conduction band. The energy of so spread an electron depends on the cell. At its one k-point, the perfect crystal's lowest empty level lies 1.00 eV above the conduction-band bottom, and the electron gains up to 0.15 eV by exchange with itself.", "A shallow level's depth isn't the hybrid's own, since the model takes the mass and permittivity that the study in r²SCAN used. HSE06 often makes so wide a gap too narrow, by a few tenths of an eV or, in the widest, by over 2 eV, so levels may lie further from one edge or both than is given, and one just inside the true gap may be missed."], "on DD-RSH-CAM": ["Our DFT code then relaxed the perfect cell and four of the defect's structures in DD-RSH-CAM, on the same lattice. The perfect cell's atoms moved by up to 0.01 Å, which gained 0.02 eV, and the defect's structures were given the same moves beforehand. The valence-band top and the gap of 4.14 eV are DD-RSH-CAM's by our DFT code for the crystal's own cell, whose atoms were relaxed likewise, but on a k-mesh and with its symmetry kept. That widened the gap by 0.02 eV. DD-RSH-CAM's share of exact exchange falls from 100% at short range to 24% at long range, which is the inverse of the crystal's electronic permittivity, and is half way between at 0.3 Å.", "At each structure's end our DFT code searched for a lower electronic state, with the net spin free. The atoms were held in that search, so it can miss a state that is lower only once they have moved. For the states that count it found none more than 0.03 eV lower.", "With r²SCAN, VASP also relaxed the states that are stable or nearly so in a larger supercell, of 144 atoms whose images lie 13.5 Å apart, and corrected them likewise. That changed their energies by −0.11 eV at +3. DD-RSH-CAM wasn't run in that cell, and its energies at those charges are given the same changes. Any other charge takes the change of the nearest one that was repeated.", "As the Fermi level rises through the gap, the defect's charge goes from +3 to +2, then +1, then 0. (+3/+2) is shallow: no deeper state of its electron was found, and a hydrogen-like model with a calculated band mass of 0.22 free-electron masses binds it by roughly 0.22 eV. (+2/+1) is shallow: no deeper state of its electron was found, and a hydrogen-like model with a calculated band mass of 0.22 free-electron masses binds it by roughly 0.099 eV. (+1/0) is shallow: no deeper state of its electron was found, and a hydrogen-like model with a calculated band mass of 0.22 free-electron masses binds it by roughly 0.025 eV. No negative state was found to be stable in the gap.", "Counting from the valence-band top, the study from r²SCAN's energies, in HSE06's gap of 2.9 eV, has (+3/+2) shallow, about 0.22 eV from the conduction-band bottom by a hydrogen-like model; (+2/+1) shallow, about 0.099 eV from the conduction-band bottom by a hydrogen-like model; (+1/0) shallow, about 0.025 eV from the conduction-band bottom by a hydrogen-like model.", "At a charge of +3, it has 4 O at 1.49 Å.", "In DD-RSH-CAM some of the charge is in a band at a charge of +2, so that state is left out.", "The defect's own relaxation in DD-RSH-CAM gained 0.06 eV at +3, 0.07 eV at +1 and 0.05 eV at −1.", "These further numbers aren't settled. A state at a charge of +2 isn't counted, since some of the charge is in a band. If it is counted, then by DD-RSH-CAM's own states, at +3, +2, +1 and −1, (+3/+2) lies 0.18 eV below the conduction-band bottom. The energy of so spread an electron depends on the cell. At its one k-point, the perfect crystal's lowest empty level lies 1.06 eV above the conduction-band bottom, and the electron gains up to 0.45 eV by exchange with itself.", "A shallow level's depth isn't the hybrid's own, since the model takes the mass and permittivity that the study in r²SCAN used. In our tests on oxides of Zn, Cd or main-group metals, DD-RSH-CAM's gap was usually wider than the measured one, in nine of them by 0.7 eV on average. So this gap may be too wide, and levels may lie nearer one edge or both than is given."]}, "run_times": ["HSE06 single point, with a search for lower states, in our DFT code (72 atoms): 282 s on 8 vCPUs (AMD EPYC).", "HSE06 relaxation, with a search for lower states, in our DFT code, 5 runs (72 to 73 atoms): 14 to 24 s each on one H200.", "HSE06 band edges of the host in our DFT code (6 atoms): 7 s on 16 vCPUs (AMD EPYC).", "HSE06 relaxation of the host's own cell in our DFT code (6 atoms): 16 s on 8 vCPUs (AMD EPYC).", "HSE06 band edges of the host in our DFT code (6 atoms): 15 s on 8 vCPUs (AMD EPYC).", "DD-RSH-CAM single point, with a search for lower states, in our DFT code (72 atoms): 334 s on 8 vCPUs (AMD EPYC).", "DD-RSH-CAM relaxation, with a search for lower states, in our DFT code (72 atoms): 16 s on one H100.", "DD-RSH-CAM band edges of the host in our DFT code (6 atoms): 11 s on 16 vCPUs (AMD EPYC).", "DD-RSH-CAM relaxation of the host's own cell in our DFT code (6 atoms): 16 s on 8 vCPUs (AMD EPYC).", "DD-RSH-CAM band edges of the host in our DFT code (6 atoms): 15 s on 8 vCPUs (AMD EPYC).", "DD-RSH-CAM relaxation, with a search for lower states, in our DFT code, 4 runs (73 atoms): 25 to 27 s each on one H200.", "HSE06 single point of a reference in our DFT code (12 atoms): 20 s on 8 vCPUs (AMD EPYC).", "r²SCAN single point, with a search for lower states, in our DFT code, 2 runs (72 to 73 atoms): 32 to 40 s each on 8 vCPUs (AMD EPYC).", "r²SCAN single point of a reference in our DFT code (12 atoms): 4 s on 8 vCPUs (AMD EPYC)."]}